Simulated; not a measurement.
{"formula": "Cs2KU2O7", "space_group": "Cmcm", "property": "band gap", "method": {"name": "HSE06, without phonons or spin–orbit coupling", "program": "dft", "known_error": "We have no test on such magnets, and in our tests on four magnetic dioxides of actinides HSE06 missed the measured gap by 0.3 eV on average."}, "notes": ["The least direct gap is taken within one spin.", "Spin–orbit coupling, which is left out, splits a partly filled f shell, and may change this gap markedly.", "Coordinates of k are in the reciprocal axes of the conventional cell.", "The remaining notes are on the crystal's structure and ground state.", "The ground state's moments on uranium are the spins alone, without the orbital moments that spin–orbit coupling brings. The real moments on uranium, and their order, may be quite different, or they may vanish.", "r²SCAN+U can choose the wrong magnetic order, or give one to a crystal that really has none.", "With a U, an order of the f orbitals can distort a crystal far more than it really does."], "values": {"band_gap_eV": 2.84, "gap_type": "between opposite spins", "valence_top_at": "zone-boundary point k = (0.5, 0.5, 0.5)", "conduction_bottom_at": "zone-boundary point k = (0.5, 0.5, 0)", "least_direct_gap_eV": 2.86, "least_direct_gap_at": "zone-boundary point k = (0.5, 0.5, 0)", "band_gap_with_spin_orbit_eV": null, "sizes_of_the_largest_moments_within_atomic_spheres_μB": {"U": 0.82}}, "structure": {"cell": {"a": 6.147, "b": 23.745, "c": 6.147}, "sites": [["Cs", "4c", 0, 0.0582, 0.25], ["Cs", "4c", 0, 0.4414, 0.25], ["K", "4c", 0, 0.25, 0.25], ["U", "4c", 0, 0.6607, 0.25], ["U", "4c", 0, 0.8406, 0.25], ["O", "4c", 0, 0.5786, 0.25], ["O", "4c", 0, 0.7482, 0.25], ["O", "4c", 0, 0.9237, 0.25], ["O", "16h", 0.2454, 0.3378, 0.5043]], "relaxed_in": "r²SCAN+U (U = 1 eV on uranium)", "starting_structure": "a calculated one from the Alexandria database"}, "ground_state": {"method": "r²SCAN+U", "program": "dft", "energy_above_hull_meV_per_atom": 28, "band_gap_eV": 1.41, "band_gap_with_spin_orbit_eV": 1.15, "magnetic_order": "ferromagnetic"}, "notes_on_the_results": {"notes": ["The valence top is in the majority spin, and the conduction bottom in the other.", "HSE06 with spin–orbit coupling isn't set up here for magnets. The change that the coupling makes in r²SCAN+U would leave a gap of 2.58 eV, but what it does to this partly filled shell there needn't hold in HSE06.", "The remaining notes are on the crystal's structure and ground state.", "The crystal's structure is within 0.1 Å of space group I4/mmm.", "The crystal's relaxation began in space group I4/mmm with 12 atoms in the primitive cell, and didn't keep that symmetry."]}, "run_times": {"this_property": ["HSE06 single point with band energies, 2 runs (24 atoms, 20 k-points, bands at 10 k-points, spin-polarised): 9.9 to 13 min each on 16 vCPUs (Intel Xeon).", "PBEsol+U single point, 2 runs (24 atoms, 9 k-points, spin-polarised): 15 to 18 s each on 4 vCPUs (AMD EPYC).", "PBEsol+U search for the lowest filling of the orbitals (24 atoms, 9 k-points, spin-polarised, light settings): 2.3 min on 4 vCPUs (AMD EPYC).", "Together these used 6.3 vCPU-hours."]}}